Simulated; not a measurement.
{"formula": "Li2ReO3", "space_group": "R-3c", "property": "electric field gradients and quadrupole couplings", "method": {"name": "r²SCAN", "program": "dft", "known_error": "In our tests on 74 crystals, none a known magnet or with a U, 83 quadrupole couplings lay typically 10% from the measured ones, but small ones can be far off, and in four salts with nearly degenerate d orbitals Fe's Mössbauer splittings were mostly 1.6 to 3 times too large."}, "notes": ["The gradients are for atoms at rest. Vzz is the tensor's principal value of largest size. A coupling is the size of eQVzz/h, for the isotope's tabulated quadrupole moment Q (Stone, IAEA, INDC(NDS)-0833, 2021). The gradients are calculated with harder PAW data than usual, which can change the gradients at elements other than Re by about a tenth.", "Spin–orbit coupling is left out, which can move the gradients at and beside Re. In our tests it moved some heavy elements' by next to nothing, and Bi's in Bi₂Se₃ by over half.", "The gradients are those of the magnetic state, whose order, uneven filling of the orbitals or slight distortion can give a site a gradient or an asymmetry that the structure's symmetry forbids. Where it makes a site's atoms differ, the largest is given. An NQR line leaves out the hyperfine field of that order, which would split it.", "The remaining notes are on the crystal's structure and ground state.", "A measured crystal that otherwise matches it is reported with a distortion to a lower symmetry, which the calculated one lacks.", "A real form can lie above another if it is made at high pressure or temperature. DFT can also misrank two forms, as r²SCAN puts rutile above anatase, and hcp Co above bcc.", "With spin–orbit coupling a gap in r²SCAN is usually too narrow, so it needn't be nearer the real one than the gap without.", "The magnetic orders were compared without spin–orbit coupling, which is strong on Re, and can change which is lowest.", "r²SCAN can choose the wrong magnetic order, or give one to a crystal that really has none."], "caution": "The crystal's structure or ground state is in some doubt; see the notes after the results.", "values": {"sites": {"Li": {"Vzz_1e21_V_per_m2": 0.059, "asymmetry": 0.0, "isotope": "7Li", "quadrupole_coupling_size_MHz": 0.057, "highest_NQR_line_MHz": 0.029}, "Re": {"Vzz_1e21_V_per_m2": -7.53, "asymmetry": 0.0, "Vzz_axis": "along c", "isotope": "187Re", "quadrupole_coupling_size_MHz": 353, "highest_NQR_line_MHz": 106}, "O": {"Vzz_1e21_V_per_m2": 6.94, "asymmetry": 0.05, "isotope": "17O", "quadrupole_coupling_size_MHz": 4.3, "highest_NQR_line_MHz": 1.29}}}, "structure": {"cell": {"a": 4.959, "c": 14.816}, "sites": [["Li", "12c", 0, 0, 0.1756], ["Re", "6b", 0, 0, 0], ["O", "18e", 0.3515, 0, 0.25]], "relaxed_in": "r²SCAN", "starting_structure": "a measured one from the Crystallography Open Database"}, "ground_state": {"method": "r²SCAN", "program": "dft", "energy_above_hull_meV_per_atom": 123, "magnetic_order": "antiferromagnetic"}, "notes_on_the_results": {"notes": ["By Löwdin's projections, Re's d orbitals hold 5.09 electrons, and dxy + dx²−y² − (dxz + dyz)/2 − dz² is +0.04, with z along the axis of Vzz. These counts move charge from anions to cations, so they compare only between sites with like neighbours, and to about 0.03 electron. A positive imbalance makes Vzz more positive, but uneven p orbitals, which aren't counted, often outweigh it.", "The remaining notes are on the crystal's structure and ground state.", "The crystal's relaxation began in space group R3c with 12 atoms in the primitive cell, and ended within 0.03 Å of the higher symmetry of space group R-3c.", "Another structure of this formula, one built by analogy with a form of Li₂MnO₃, in space group C2/m, lies 96 meV per atom below the crystal.", "Without a U, the gap in r²SCAN of a compound with moments on an open d shell can be several times too narrow."]}, "run_times": {"this_property": ["r²SCAN single point with electric field gradients (12 atoms, 432 k-points, spin-polarised, 800 eV cutoff): 23 s on 16 vCPUs (AMD EPYC).", "r²SCAN single point (12 atoms, 432 k-points, spin-polarised): 12 s on 16 vCPUs (AMD EPYC).", "Together these used 9.3 vCPU-minutes."]}}